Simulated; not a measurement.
{"formula": "TlCoCl3", "space_group": "P6_3/mmc", "property": "refractive index and optical absorption", "method": {"name": "r²SCAN+U by independent particles, moved to HSE06's gap, without excitons, local fields, phonons or spin–orbit coupling", "program": "dft", "known_error": "We have no test on magnets, and in our tests on 54 other crystals with direct gaps over 1.2 eV, it missed the refractive index measured below the gap by 3% on average."}, "notes": ["In a magnet one shift for all transitions is crude, and those within an ion's own shell, which colour many such crystals, are missing. If p, d or f levels of Tl form a band edge, spin–orbit coupling mixes them, which can brighten a weak or forbidden transition, though not one that parity forbids, and can shrink the spread between polarisations.", "The onsets share the error of HSE06's gap. In our tests on 44 magnetic insulators of 3d metals, HSE06 missed the measured gap, mostly an edge of absorption, by 0.7 eV on average, and was usually too wide.", "The remaining notes are on the crystal's structure and ground state.", "A real form can lie above another if it is made at high pressure or temperature. DFT can also misrank two forms, as r²SCAN puts rutile above anatase, and hcp Co above bcc.", "In our tests on five chlorides and bromides, the gap in r²SCAN with a U was up to 1.5 eV too narrow.", "r²SCAN+U can choose the wrong magnetic order, or give one to a crystal that really has none."], "caution": "Some of these results are doubtful; see the notes after them.", "structure": {"cell": {"a": 6.941, "c": 5.931}, "sites": [["Tl", "2c", "1/3", "2/3", 0.25], ["Co", "2a", 0, 0, 0], ["Cl", "6h", 0.8379, 0.6758, 0.25]], "relaxed_in": "r²SCAN+U (U = 2.3 eV on Co)", "starting_structure": "a calculated one from the Materials Project"}, "values": {"refractive_index_at_long_wavelengths": 1.93, "electronic_permittivity": 3.72, "refractive_index_at_589_nm": 1.97, "birefringence_at_long_wavelengths": 0.004, "birefringence_at_589_nm": 0.004, "abbe_number": 30, "onset_of_direct_absorption_at_1_per_μm_eV": 4.3, "onset_above_band_gap_eV": 0.08, "onset_of_direct_absorption_at_10_per_μm_eV": 5.17, "direct_absorption_at_589_nm_per_μm": 0, "efficiency_of_an_ideal_solar_cell_0.5_μm_thick_by_direct_absorption_percent": 0.0}, "ground_state": {"method": "r²SCAN+U", "program": "dft", "energy_above_hull_meV_per_atom": 14, "magnetic_order": "antiferromagnetic"}, "notes_on_the_results": {"notes": ["Every transition is moved up by 1.27 eV, which makes the least direct gap 4.24 eV, as in HSE06. The band gap in HSE06 is 4.22 eV, and without phonons nothing is absorbed between the two.", "The transition across r²SCAN+U's least direct gap is forbidden or nearly so: its Kane energy 2|p|²/m is under 0.01 eV. The first transition at that point whose mean Kane energy is 1 eV or more lies 2.16 eV higher.", "Some polarisation reaches 1 per μm at 4.28 eV, and at 4.85 eV all of them do, a spread of 0.57 eV. By axis, it is first reached at 4.29 eV across c and 4.85 eV along c.", "Up to 11 eV, the mean ε₂, smoothed by 0.1 eV, has peaks of 0.55 at 4.5 eV, 0.91 at 5.3 eV and 6.5 at 7.0 eV.", "The order of its spins splits polarisations that the given structure makes alike, so the spread of the onsets is unsure, and the birefringence may owe something to that order.", "The remaining notes are on the crystal's structure and ground state.", "The crystal lies 14 meV per atom above another structure of this formula, one from the Materials Project in space group Pbca."]}, "run_times": {"this_property": ["HSE06 single point with band energies (20 atoms, 18 k-points, bands at 8 k-points, spin-polarised): 89 s on 16 vCPUs (AMD EPYC).", "r²SCAN+U single point with independent-particle optics (20 atoms, 126 k-points, 213 bands, k·p interpolation between the k-points, spin-polarised): 1.9 min on 16 vCPUs (AMD EPYC).", "r²SCAN+U single point with independent-particle optics (20 atoms, 126 k-points, 1 k-point for the optics, 60 empty bands, spin-polarised): 49 s on 16 vCPUs (AMD EPYC).", "Together these used 66 vCPU-minutes."]}}